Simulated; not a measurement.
{"formula": "Ba5Ir2O9", "space_group": "P321", "property": "band gap", "method": {"name": "HSE06, without phonons or spin–orbit coupling, but for the values that name the coupling", "program": "dft", "known_error": "We have no test on such crystals, and in our tests on nine compounds of Pd, Pt or Ir without moments, none an oxide, fluoride or chloride, HSE06 missed the measured gap by 0.3 eV on average, either way."}, "notes": ["In our tests on eight semiconductors of Ru or Ir, HSE06's gaps were 0.3 eV wider than measured on average, and r²SCAN's were the nearer in six.", "The change that spin–orbit coupling makes to the gap is from HSE06 made self-consistent with it.", "HSE06's band edges weren't searched for again with the coupling, so its gap with that may really be narrower."], "caution": "The crystal's structure or ground state is in some doubt; see the notes after the results.", "values": {"band_gap_eV": 1.48, "gap_type": "indirect", "valence_top_at": "M", "conduction_bottom_at": "A", "least_direct_gap_eV": 1.53, "least_direct_gap_at": "L", "band_gap_with_spin_orbit_eV": 1.54, "gap_type_with_spin_orbit": "direct, or nearly so", "least_direct_gap_with_spin_orbit_eV": 1.54}, "structure": {"cell": {"a": 10.173, "c": 8.882}, "sites": [["Ba", "1a", 0, 0, 0], ["Ba", "2d", "1/3", "2/3", 0.2463], ["Ba", "3e", 0.6342, 0, 0], ["Ba", "3f", 0.6717, 0, 0.5], ["Ba", "6g", 0.0335, 0.3371, 0.7351], ["Ir", "2c", 0, 0, 0.3598], ["Ir", "2d", "1/3", "2/3", 0.6052], ["Ir", "2d", "1/3", "2/3", 0.8854], ["O", "3f", 0.1596, 0, 0.5], ["O", "6g", 0.0076, 0.8402, 0.2272], ["O", "6g", 0.1604, 0.6503, 0.7455], ["O", "6g", 0.1802, 0.4966, 0.0182], ["O", "6g", 0.1816, 0.5028, 0.4724]], "relaxed_in": "r²SCAN", "starting_structure": "a guess, made by putting other elements into another crystal's structure, and relaxing or resizing it with learned potentials"}, "ground_state": {"method": "r²SCAN", "program": "dft", "energy_above_hull_meV_per_atom": 0, "band_gap_eV": 0.45, "band_gap_with_spin_orbit_eV": 0.57, "magnetic_order": "none"}, "notes_on_the_results": {"notes": ["The remaining notes are on the crystal's structure and ground state.", "The ground state's band edges weren't searched for again with spin–orbit coupling, so its gap with that may be too wide."]}, "run_times": {"this_property": ["HSE06 single point with band energies, 2 runs (48 atoms): 56 s (9 k-points, bands at 3 k-points) and 2.3 min (3×3×3 k-mesh, bands at 4 k-points) on 32 vCPUs (AMD EPYC).", "HSE06+SOC single point with band energies (48 atoms, 9 k-points, bands at 3 k-points): 33 min on 16 vCPUs (Intel Xeon).", "Together these used 11 vCPU-hours."]}}